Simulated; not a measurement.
{"formula": "CdO", "space_group": "Fm-3m", "property": "a first look at the phonon spectrum and its stability", "method": {"name": "harmonic phonons in a learned potential, starting from the crystal as relaxed in r²SCAN", "program": "the learned potential PET-OMAD", "settings": {"potential": "PET-OMAD"}, "run_in": "PET-OMAD", "by_quantity": ["standard entropy: PET-OMAD, harmonic, on a structure that the potential relaxed and DFT didn't, at 298 K", "heat capacity: PET-OMAD, harmonic, at constant volume, on a structure that the potential relaxed and DFT didn't, at 298 K", "highest phonon at Γ without LO–TO splitting: PET-OMAD, harmonic, on a structure that the potential relaxed and DFT didn't"], "in_general": "The potential, and not DFT, relaxes the crystal. Force constants come from moving each atom in a supercell. A potential has no electric fields or spins, so the LO–TO splitting is missing. In PET-MAD, 14 of 217 non-magnetic crystals known at room temperature have imaginary modes, and nine in ten of the stable ones' entropies lie within 8% of measured ones (CRC Handbook; Robie and Hemingway, 1995). The potential gives the forces, and no DFT is run. Our own scripts relax the crystal, and find the force constants and frequencies at the calculated wavevectors. phonopy interpolates, and the scripts sum over its modes."}, "notes": ["Dispersion: every mode's frequency in cm⁻¹ along three lines from Γ, in the reciprocal axes of the conventional cell, up to the wave that doubles the primitive cell. A point with * is interpolated."], "structure": {"cell": {"a": 4.706}, "sites": [["Cd", "4a", 0, 0, 0], ["O", "4b", 0.5, 0.5, 0.5]], "relaxed_in": "r²SCAN", "starting_structure": "a measured one from the Crystallography Open Database"}, "values": {"has_no_imaginary_phonon_by_a_learned_potential": true, "lowest_optical_phonon_at_Γ_(negative_if_imaginary)_by_a_learned_potential_in_cm⁻¹": 264, "highest_phonon_at_Γ_without_the_LO_shift_by_a_learned_potential_in_cm⁻¹": 264, "lowest_phonon_among_the_waves_that_double_the_cell_(negative_if_imaginary)_by_a_learned_potential_in_cm⁻¹": 88, "most_imaginary_phonon_(negative_or_0_if_there_is_none)_by_a_learned_potential_in_cm⁻¹": 0, "top_of_the_phonon_spectrum_by_a_learned_potential_in_cm⁻¹": 440, "mean_phonon_frequency_by_a_learned_potential_in_cm⁻¹": 218, "ratio_of_the_lowest_phonon_gap's_upper_edge_to_its_lower_(1_if_there_is_no_gap)_by_a_learned_potential": 1.07, "zero-point_energy_by_a_learned_potential_in_meV_per_atom": 40.6, "vibrational_entropy_at_298_K_by_a_learned_potential_in_J/(K·mol_of_atoms)": 29.1, "harmonic_heat_capacity_at_298_K_by_a_learned_potential_in_J/(K·mol_of_atoms)": 22.3}, "notes_on_the_results": {"notes": ["Harmonic phonons in the learned potential PET-OMAD, which learned PBEsol, from moving each atom in a supercell at least 16 Å across. The potential itself relaxed the crystal, to 12.96 Å³ per atom, and every value here is for that structure, which DFT didn't relax.", "Stability: no mode is imaginary at the wavevectors that were calculated, and the interpolation finds none between them, though it can miss a weak instability to a uniform strain.", "At Γ the optical modes are at 264 (×3) cm⁻¹. The whole spectrum's top is 440 cm⁻¹.", "On the zone's boundary, where a wave doubles the cell, the lowest mode at each point is 88 cm⁻¹ at X and 104 cm⁻¹ at L. The softest has 94% of its kinetic energy on Cd, and moves the atoms mostly across the wavevector. Cd moves furthest.", "Branches, with each element's share of their kinetic energy: 3 from 0 to 190 cm⁻¹ (96% Cd); 3 from 204 to 440 cm⁻¹ (96% O). The gap between them is 14 cm⁻¹ wide, and the frequency of its upper edge is 1.07 times that of its lower edge.", "The mean frequency is 218 cm⁻¹. By element it is 121 for Cd and 315 for O. At 298 K the root-mean-square displacement along one axis is 0.081 Å for Cd and 0.091 Å for O.", "The zero-point energy is 40.6 meV per atom, and the vibrational free energy, with it, is −4 meV per atom at 298 K, −124 at 600 K and −341 at 1000 K. At 298 K the entropy is 29.1 and the heat capacity at constant volume 22.3 J/(K·mol of atoms), which is 89% of 3R. These leave out anharmonicity, thermal expansion and any part of the electrons or spins.", "Along (ζ, 0, 0), ζ = 0: 0 (×3), 264 (×3); ζ = 1/4*: 47 (×2), 83, 280 (×2), 353; ζ = 1/2: 69 (×2), 144, 296 (×2), 390; ζ = 3/4*: 83 (×2), 148, 314 (×2), 389; ζ = 1: 88 (×2), 132, 322 (×2), 395.", "Along (ζ, ζ, 0), ζ = 0: as above; ζ = 1/4: 57, 61, 114, 232, 284, 419; ζ = 1/2: 99, 103, 163, 211, 333, 411; ζ = 3/4: 96, 124, 134, 284, 362, 378; ζ = 1: 88 (×2), 132, 322 (×2), 395.", "Along (ζ, ζ, ζ), ζ = 0: as above; ζ = 1/8*: 40 (×2), 74, 260 (×2), 364; ζ = 1/4*: 71 (×2), 134, 244 (×2), 438; ζ = 3/8*: 94 (×2), 178, 220 (×2), 434; ζ = 1/2: 104 (×2), 190, 209 (×2), 437."]}, "run_times": {"this_calculation": ["The learned potential PET-OMAD, relaxation, and finite-displacement phonons in a supercell (256 atoms, 12 displacements): 17 s on 4 vCPUs (AMD EPYC).", "phonopy, phonon spectrum and thermal properties from given force constants (2 atoms): 1 s on 4 vCPUs (AMD EPYC).", "phonopy, phonon dispersion from given force constants (2 atoms): 1 s on 4 vCPUs (AMD EPYC).", "Together these used 76 vCPU-seconds."]}}